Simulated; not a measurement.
{"formula": "YCu2Ge2", "space_group": "I4/mmm", "property": "phonon spectrum", "method": {"name": "harmonic phonons by finite displacements in r²SCAN", "program": "The DFT code for the forces and phonopy 4.13 for the interpolation, with our own scripts for the force constants and sums", "known_error": "In our tests on crystals that r²SCAN makes metals without moments, the entropy at 298 K was typically 2% from the measured one and at worst 13% too low (13 crystals), the highest optical frequency at Γ, without any longitudinal shift, typically 4% and at worst 14% (14), and the zone's boundary wasn't tested."}, "notes": ["The force constants are from frozen waves at 10 distinct wavevectors, on a superlattice that is at least 11 Å across.", "The electrons are smeared by 0.15 eV, which weakens any anomaly that comes from the Fermi surface.", "The sums over the modes are given whether or not the crystal survives to each temperature, and leave out anharmonicity, thermal expansion and the electrons' part.", "The k-points can move a metal's low modes far: in our tests a denser mesh raised one by half in one metal, and made a large imaginary one real in another.", "An instability that the Fermi surface causes between the calculated wavevectors could be missed, as could a weak one to a uniform strain.", "The Debye temperature is that of a Debye spectrum with the same mean frequency, and can lie far from the usual one, which rests on the sound waves.", "The dispersion's lines are in the reciprocal axes of the conventional cell, and run from Γ up to the wave that doubles the primitive cell. A point with * is interpolated, which is least sure for the lowest branches, and can make a real mode imaginary.", "Wavevectors q are in the reciprocal axes of the conventional cell."], "values": {"has_imaginary_modes": false, "highest_frequency_cm-1": 274, "optical_frequencies_at_gamma_cm-1": [66, 66, 119, 140, 142, 142, 205, 213, 213, 228, 228, 265], "frequencies_at_zone_boundary_cm-1": {"q = (0, 0, 1)": [56, 56, 77, 77, 114, 132, 132, 142, 152, 177, 208, 208, 230, 230, 260], "q = (1/2, 0, 1/2)": [64, 77, 81, 101, 117, 134, 135, 145, 164, 206, 215, 217, 220, 220, 266], "q = (1/2, 1/2, 0)": [77, 86, 105, 117, 134, 139, 145, 153, 157, 206, 212, 215, 218, 227, 274]}, "dispersion_cm-1": {"(ζ, 0, 0)": {"ζ = 0": [0, 0, 0, 66, 66, 119, 140, 142, 142, 205, 213, 213, 228, 228, 265], "ζ = 1/4*": [52, 59, 59, 94, 102, 111, 133, 140, 148, 204, 214, 215, 225, 225, 267], "ζ = 1/2": [64, 77, 82, 110, 112, 133, 134, 145, 162, 207, 213, 218, 219, 221, 269], "ζ = 3/4*": [66, 73, 75, 97, 128, 129, 131, 147, 154, 181, 212, 215, 223, 228, 263], "ζ = 1": [56, 56, 77, 77, 114, 132, 132, 142, 152, 177, 208, 208, 230, 230, 260]}, "(ζ, ζ, 0)": {"ζ = 0": [0, 0, 0, 66, 66, 119, 140, 142, 142, 205, 213, 213, 228, 228, 265], "ζ = 1/8*": [41, 43, 69, 74, 79, 116, 134, 140, 149, 204, 211, 216, 224, 229, 266], "ζ = 1/4": [69, 73, 90, 111, 112, 113, 132, 142, 153, 204, 207, 215, 221, 229, 270], "ζ = 3/8*": [78, 84, 101, 113, 123, 139, 144, 150, 154, 207, 208, 208, 225, 225, 273], "ζ = 1/2": [77, 86, 105, 117, 134, 139, 145, 153, 157, 206, 212, 215, 218, 227, 274]}, "(0, 0, ζ)": {"ζ = 0": [0, 0, 0, 66, 66, 119, 140, 142, 142, 205, 213, 213, 228, 228, 265], "ζ = 1/4*": [25, 25, 40, 67, 67, 123, 142, 142, 143, 202, 213, 213, 228, 228, 264], "ζ = 1/2": [44, 44, 70, 70, 76, 132, 139, 139, 148, 195, 212, 212, 229, 229, 262], "ζ = 3/4*": [54, 54, 74, 74, 104, 135, 135, 139, 152, 184, 209, 209, 230, 230, 261], "ζ = 1": [56, 56, 77, 77, 114, 132, 132, 142, 152, 177, 208, 208, 230, 230, 260]}}, "density_of_states": {"bin_width_cm-1": 20, "percent_of_modes": [0, 0, 2, 11, 8, 10, 14, 14, 1, 3, 18, 12, 0, 7]}, "mean_frequency_cm-1": 157, "mean_frequency_by_element_cm-1": {"Y": 131, "Cu": 146, "Ge": 181}, "debye_temperature_of_the_mean_frequency_K": 301, "widest_gap_cm-1": 30, "branch_groups": [{"branches": 9, "range_cm-1": [0, 164], "kinetic_energy_percent": {"Cu": 46, "Y": 32, "Ge": 22}}, {"branches": 5, "range_cm-1": [174, 230], "kinetic_energy_percent": {"Ge": 62, "Cu": 35}}, {"branches": 1, "range_cm-1": [260, 274], "kinetic_energy_percent": {"Ge": 88, "Cu": 11}}], "zero_point_energy_meV_per_atom": 29.2, "vibrational_free_energy_meV_per_atom": {"50 K": 29, "100 K": 25, "200 K": 5, "298 K": -26, "600 K": -164, "1000 K": -407}, "vibrational_entropy_J_per_K_mol_atoms": {"50 K": 3.5, "100 K": 11.9, "200 K": 25.5, "298 K": 34.7, "600 K": 51.7, "1000 K": 64.3}, "isochoric_heat_capacity_J_per_K_mol_atoms": {"50 K": 7.6, "100 K": 16.5, "200 K": 22.2, "298 K": 23.6, "600 K": 24.6, "1000 K": 24.8}, "isochoric_specific_heat_at_298_K_J_per_g_K": 0.327, "mean_on_site_force_constant_N_per_m": {"Y": 95, "Cu": 92, "Ge": 160}, "rms_displacement_along_one_axis_at_298_K_Å": {"Y": 0.08, "Cu": 0.097, "Ge": 0.082}, "rms_displacement_along_one_axis_at_0_K_Å": {"Y": 0.04, "Cu": 0.047, "Ge": 0.04}, "rms_displacement_by_axis_at_298_K_Å": {"Y": {"c": 0.09, "perpendicular to c": 0.074}, "Cu": {"c": 0.092, "perpendicular to c": 0.099}, "Ge": {"c": 0.079, "perpendicular to c": 0.084}}}, "structure": {"cell": {"a": 4.033, "c": 10.257}, "sites": [["Y", "2a", 0, 0, 0], ["Cu", "4d", 0, 0.5, 0.25], ["Ge", "4e", 0, 0, 0.3805]], "relaxed_in": "r²SCAN", "starting_structure": "a calculated one from the Materials Project"}, "ground_state": {"method": "r²SCAN", "program": "dft", "energy_above_hull_meV_per_atom": 0, "magnetic_order": "none"}, "notes_on_the_results": {"notes": ["The zone's boundary is listed only where a wave doubles the cell. The softest mode there has 46% of its kinetic energy on Ge, 40% on Cu and 14% on Y, and moves the atoms mostly perpendicular to c."]}, "run_times": {"this_property": ["r²SCAN single point (5 atoms, 1,152 k-points): 12 s on 4 vCPUs (AMD EPYC).", "r²SCAN single point, 35 runs: from 16 s (5 atoms, 1,152 k-points) to 77 s (20 atoms, 288 k-points) on 16 vCPUs (AMD EPYC), summing to 27 min.", "phonopy, phonon spectrum and thermal properties from given force constants (5 atoms): 2 s on 4 vCPUs (AMD EPYC).", "phonopy, phonon density of states from given force constants (5 atoms): 2 s on 4 vCPUs (AMD EPYC).", "phonopy, phonon dispersion from given force constants (5 atoms): 2 s on 4 vCPUs (AMD EPYC).", "Together these used 7.3 vCPU-hours."]}}